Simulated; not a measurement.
{"formula": "RbV5S8", "space_group": "Cm", "property": "orbital make-up of the electronic states", "method": {"name": "r²SCAN, with Löwdin's projections of the states", "program": "our DFT code", "known_error": "In our tests on 61 crystals, our DFT code and VASP agreed within 0.05 eV on a centre and 1 point on a share nine times in ten, but another choice of orbitals often changes a share by 10 to 60% of itself, and typically moves a centre by 0.1 eV, or by 0.3 for an early metal's d and 0.7 for a metal's p."}, "notes": ["Our DFT code projects the states on free atoms' orbitals, made orthogonal by Löwdin's method, and our own script averages over energy, so counts and shares are approximate.", "A shell's centre is the mean energy of the middle 80% of its filled states, over all its element's atoms, and its marks are the means around their 10% and 90% points. Its count includes its share of the bonds, so a formally empty shell has one too.", "Energies are from the valence-band top, and states are counted down to −17 eV. A shell may have gaps between its marks, so its centre is a mean and needn't be a level. Weight in a distant band can pull a mark far out, and the centre too.", "The shares of the highest filled and the lowest empty state are means over any states that are degenerate with them. Those within 0.3 eV can differ, since a flatter band nearby can outweigh that state.", "The rest of the states lies in shells that aren't named, such as most elements' outer s, or in no orbital, as between the atoms. Most metals' empty p shells aren't projected on, so their neighbours' counts and shares take in part of that weight.", "These states are calculated without spin–orbit coupling, which would split Rb 4p.", "The remaining notes are on the crystal's structure and ground state.", "r²SCAN can choose the wrong magnetic order, or give one to a crystal that really has none."], "caution": "The crystal's structure or ground state is in some doubt; see the notes after the results.", "values": {"filled_shells": {"Rb 4p": {"electrons_per_atom": 6.0, "centre_eV": -11.35, "lower_mark_eV": -11.9, "upper_mark_eV": -11.1}, "V 3d": {"electrons_per_atom": 3.7, "centre_eV": -2.26, "lower_mark_eV": -5.9, "upper_mark_eV": -0.4}, "S 3p": {"electrons_per_atom": 4.7, "centre_eV": -3.64, "lower_mark_eV": -5.5, "upper_mark_eV": -1.8}}, "shares_within_0.3_eV_of_the_valence_band_top_percent": {"V 3d": 70, "S 3p": 27, "the rest": 3}, "shares_within_0.3_eV_of_the_conduction_band_bottom_percent": {"V 3d": 80, "S 3p": 17, "the rest": 3}, "shares_of_the_highest_filled_state_percent": {"V 3d": 67, "S 3p": 31, "the rest": 2}, "shares_of_the_lowest_empty_state_percent": {"V 3d": 74, "S 3p": 18, "the rest": 7}, "other_spins_edge_below_the_valence_band_top_eV": 0.13, "other_spins_edge_above_the_conduction_band_bottom_eV": 0.23, "top_and_bottom_have_opposite_spins": true}, "structure": {"cell": {"a": 17.731, "b": 3.512, "c": 8.651, "beta": 105.04}, "sites": [["Rb", "2a", 0, 0, 0], ["V", "2a", 0.1527, 0, 0.4888], ["V", "2a", 0.214, 0, 0.856], ["V", "2a", 0.508, 0, 0.498], ["V", "2a", 0.7913, 0, 0.1542], ["V", "2a", 0.8438, 0, 0.5225], ["S", "2a", 0.0764, 0, 0.6681], ["S", "2a", 0.2606, 0, 0.3424], ["S", "2a", 0.3387, 0, 0.0165], ["S", "2a", 0.4163, 0, 0.6743], ["S", "2a", 0.5883, 0, 0.3219], ["S", "2a", 0.666, 0, 0.9922], ["S", "2a", 0.7388, 0, 0.6644], ["S", "2a", 0.9263, 0, 0.3445]], "relaxed_in": "r²SCAN", "starting_structure": "a calculated one from the Materials Project"}, "ground_state": {"method": "r²SCAN", "program": "our DFT code", "energy_above_hull_meV_per_atom": 0, "magnetic_order": "ferrimagnetic", "kind_of_order_is_decided_in_this_method": false}, "notes_on_the_results": {"notes": ["The highest energy at which Rb 4p holds most of the states is −10.97 eV, and the next band begins 4.65 eV above that.", "The remaining notes are on the crystal's structure and ground state.", "The crystal's relaxation began in space group C2/m with 14 atoms in the primitive cell, and didn't keep that symmetry.", "The magnetic order is undecided, since the order that was lowest in rougher runs has no final run on this structure.", "The pattern of the opposed spins is in doubt, since the order that was lowest in rougher runs seems to lack a change of structure by which the ground state gained.", "Against the structure on which the magnetic orders were first compared, the lowest one's relaxation shifts atoms by up to 0.13 Å.", "Calculated moments can open a gap as narrow as this crystal's in one that is really a metal, as r²SCAN's do in TaSe₂, though a real gap may also be wider."]}, "run_times": {"this_property": ["Our DFT code, r²SCAN single point with density of states (14 atoms, 324 k-points, 1,792-point k-mesh for the density of states, spin-polarised): 3.9 min on 16 vCPUs (AMD EPYC)."]}}